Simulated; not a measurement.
{"formula": "Sr8Rh5", "space_group": "Pm-3m", "property": "surface energy and work function", "of": {"face": "(1 1 0)", "termination": "half a plane of Sr4Rh2, with Sr4Rh3 at 2.55 Å beneath it as cut"}, "method": {"name": "r²SCAN on a slab", "program": "dft"}, "notes": ["The cut leaves half of one plane on each side, and a face that ends in a whole plane can have very different values.", "The cut breaks 16.1 Sr–Rh (3.13 to 3.16 Å), 10.8 Sr–Sr (3.65 Å) and 2.7 Rh–Rh (3.63 Å) bonds per nm², for the two new faces together.", "The slab is bare and stoichiometric. A learned potential (PET-OMat) chose its cut and starting positions, from which r²SCAN relaxed it."], "caution": "Some of these results are doubtful; see the notes after them.", "values": {"surface_energy_J_per_m2": null, "work_function_eV": null}, "structure": {"cell": {"a": 7.251}, "sites": [["Sr", "8g", 0.2517, 0.2517, 0.2517], ["Rh", "1a", 0, 0, 0], ["Rh", "1b", 0.5, 0.5, 0.5], ["Rh", "3c", 0, 0.5, 0.5]], "relaxed_in": "r²SCAN", "starting_structure": "a calculated one from the Materials Project", "slab": {"atoms": 26, "thickness_A": 10.3, "surface_cell": {"a": 7.25, "b": 10.26, "gamma": 90.0}}}, "ground_state": {"method": "r²SCAN", "program": "dft", "energy_above_hull_meV_per_atom": 113, "magnetic_order": "none"}, "notes_on_the_results": {"notes": ["More than 3.5 Å below the face, neighbouring atoms move 0.5 Å against each other as the slab relaxes, so it may no longer be a piece of this crystal. So its figures are unreliable, and none is given as a value."], "on_the_method": {"known_error": "None applies, since it gives no value."}}, "run_times": {"this_property": ["The learned potential PET-OMat, first guess at the structure, which DFT may not use (13 atoms): 9 s on 4 vCPUs (Intel Xeon).", "The learned potential PET-OMat, screening and relaxations of candidate slabs, 3 runs (at most 112 atoms): from 82 s (1 face) to 9.2 min (8 faces) on 16 vCPUs, summing to 13 min.", "r²SCAN relaxation in a fixed cell, 8 runs (cell with vacuum): from 32 s (26 atoms, 25 k-points, 4 steps) to 3.1 min (78 atoms, 12 k-points, 6 steps) on 16 vCPUs, summing to 10 min.", "r²SCAN single point, 10 runs: from 21 s (26 atoms, 64 k-points, cell with vacuum) to 2.5 min (78 atoms, 24 k-points, cell with vacuum) on 16 vCPUs (AMD EPYC), summing to 12 min.", "r²SCAN single point, 3 runs (13 atoms): from 67 s (576 k-points) to 2.5 min (624 k-points) on 4 vCPUs (AMD EPYC), summing to 5.7 min.", "Together these used 9.7 vCPU-hours.", "These runs were for 8 cuts of its faces together."]}}